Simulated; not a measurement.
{"material": "amorphous As₂₉Se₇₁", "nominal_atomic_percent": {"As": 29.0, "Se": 71.0}, "how_its_cells_were_made": "A learned potential (a NEP) cooled 6 melts of about 100 atoms (starting temperature 1200 K) at 0.7 K/ps, under 0.3 GPa, and another, PET-MAD, annealed them. VASP, in r²SCAN+rVV10 without spin, then relaxed each glass's atoms and volume at 0 K. The melts were cooled under a load, which was chosen to bring six trial glasses near their measured densities. So fast a quench leaves more disorder than a real glass has, and the composition may really crystallise or unmix.", "cell": "Number 4 of 6. One cell's values scatter about the glass's.", "atoms_in_the_cell": {"As": 30, "Se": 73}, "structure": {"method": "A learned potential's quench, last relaxed in r²SCAN+rVV10 by our DFT code.", "cubic_cell_side_angstrom": 14.623, "positions_angstrom": {"As": [[3.66, 2.23, 9.39], [1.71, 8.6, 5.47], [11.45, 14.62, 6.65], [4.06, 9.05, 3.12], [7.32, 0.65, 13.26], [13.97, 6.59, 10.82], [5.67, 2.74, 2.16], [13.83, 2.18, 4.72], [8.91, 2.73, 10.95], [2.97, 14.12, 0.61], [6.04, 14.23, 3.99], [11.01, 5.72, 2.4], [13.91, 5.84, 4.53], [2.08, 7.43, 0.66], [14.29, 13.24, 4.4], [13.76, 2.29, 13.92], [11.24, 9.61, 14.34], [1.34, 14.34, 9.85], [2.28, 3.78, 0.52], [3.39, 9.2, 8.41], [10.97, 5.51, 9.96], [11.41, 7.57, 6.8], [7.82, 5.01, 0.02], [3.32, 5.69, 7.69], [8.16, 4.69, 4.53], [5.23, 10.73, 4.6], [9.52, 2.88, 7.1], [7.36, 9.66, 14.12], [5.03, 7.07, 14.13], [10.4, 2.47, 13.96]], "Se": [[9.54, 6.2, 13.49], [1.74, 9.71, 3.32], [6.0, 7.7, 9.64], [12.63, 2.14, 6.82], [7.09, 12.9, 12.67], [12.06, 1.67, 0.9], [14.54, 8.79, 13.08], [7.76, 4.43, 9.8], [6.83, 2.79, 4.9], [13.44, 10.57, 14.15], [2.89, 6.58, 13.17], [3.65, 3.36, 7.25], [6.51, 5.79, 12.75], [9.54, 3.79, 2.75], [10.4, 10.97, 12.55], [4.61, 12.75, 12.11], [7.21, 3.24, 7.72], [9.65, 0.21, 13.47], [11.77, 7.48, 11.15], [4.13, 4.08, 10.81], [1.29, 2.12, 9.78], [5.29, 9.18, 12.99], [2.58, 13.88, 7.77], [0.32, 10.12, 9.91], [10.44, 2.06, 9.22], [12.27, 11.05, 8.77], [9.3, 0.78, 5.87], [4.54, 3.14, 14.62], [2.17, 0.77, 13.28], [0.87, 0.52, 5.31], [14.09, 13.82, 2.06], [12.67, 12.76, 10.39], [6.39, 5.92, 3.27], [10.74, 11.27, 1.4], [13.2, 4.99, 9.17], [0.57, 4.04, 5.47], [12.07, 2.71, 12.23], [8.0, 13.41, 8.96], [6.2, 0.38, 1.73], [2.54, 5.58, 2.12], [13.68, 14.4, 9.05], [2.58, 10.56, 6.59], [8.77, 11.65, 7.45], [9.75, 8.6, 5.36], [11.49, 5.49, 0.01], [7.01, 1.23, 10.93], [3.75, 12.03, 14.09], [13.21, 4.68, 2.53], [14.4, 7.06, 0.09], [3.76, 7.44, 4.9], [6.22, 14.21, 7.77], [1.15, 12.61, 0.99], [7.08, 11.98, 0.24], [5.72, 6.2, 7.9], [2.65, 10.32, 10.39], [8.4, 9.86, 11.97], [11.8, 5.49, 5.63], [10.97, 10.58, 4.96], [5.68, 9.85, 8.66], [1.93, 2.12, 2.24], [7.19, 10.72, 3.09], [7.95, 12.69, 4.11], [11.98, 13.99, 4.38], [14.54, 0.18, 13.05], [10.02, 10.42, 8.96], [7.7, 6.86, 1.6], [4.21, 12.68, 3.66], [0.07, 7.99, 8.96], [9.72, 6.46, 8.1], [4.46, 12.8, 8.69], [2.58, 5.63, 9.95], [12.21, 10.32, 3.0], [3.77, 2.65, 3.65]]}}, "density": {"method": "The volume that VASP's r²SCAN+rVV10 gave after the learned potential's quench.", "known_error": "It was about 4% under the measured density in 32 chalcogenide glasses and films.", "g_per_cm3": 4.25}, "thermal_conductivity": {"method": "Calculated by the harmonic theory of Allen and Feldman, in r²SCAN+rVV10 without spin, by our plane-wave PAW DFT code. That relaxed the cell's atoms again at its volume, to 0.003 eV/Å, and found its force constants by perturbation theory, at 300 eV and Γ. They were interpolated to 4×4×4 wavevectors, with the long-ranged forces of the Born charges. A mode's diffusivity sums its couplings to the others by the heat flux, and we gave that sum's delta function a Gaussian's standard deviation of 0.36 meV, which is four spacings of the lower half of the modes. The modes have Bose–Einstein statistics, and the structure is frozen at every temperature. Anharmonicity, the long free paths of sound waves, any electrons' heat and a film's interfaces are left out.", "known_error": "It usually reads low, and it failed its check on changes. For about 35 chalcogenide glasses and films at room temperature, it gave a median of about 0.75 of the measured value, and 0.6 to 1.15 for eight in ten. Most bulk selenides read about 0.7, as did Ge₂Sb₂Te₅, the best-measured film, while one laboratory's films and two Te-rich glasses mostly read high. It followed the changes among bulk Ge–Ga–Se glasses, but among like tellurides it did worse than assuming none. Other temperatures are unchecked, and many such glasses soften or crystallise below 600 K.", "at_300_k_w_per_m_k": 0.138, "along_x_y_and_z_at_300_k_w_per_m_k": [0.16, 0.131, 0.123], "by_temperature_w_per_m_k": {"100 K": 0.125, "150 K": 0.132, "200 K": 0.135, "250 K": 0.137, "300 K": 0.138, "400 K": 0.139, "500 K": 0.139, "600 K": 0.14}}, "dielectric_response": {"method": "Perturbation theory in r²SCAN+rVV10 by our DFT code, on one shifted k-point, with the ions' part from the harmonic modes at Γ. One soft mode can dominate that part in a cell.", "known_error": "These weren't checked against measurements, and defect levels in a quenched cell's gap can inflate them. In 99 chalcogenide cells the electronic constant was a median 6% above that of a method in VASP, and the static one 9%.", "electronic_dielectric_constant": 7.51, "static_dielectric_constant": 10.8, "mean_born_charges_e": {"As": 1.53, "Se": -0.63}}, "run_times": ["r²SCAN+rVV10 relaxation, perturbation theory with a field and Allen–Feldman sums in our DFT code (103 atoms): 1,402 s on 16 vCPUs (AMD EPYC)."]}